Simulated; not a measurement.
{"step": "CCHCC* → CHC* + C2*", "face": "Co(0001)", "about": "Part of a network of reactions for the thermal atomic layer deposition of Co on itself. The slab was cut from the crystal at rev-vdW-DF2's lattice (a = 2.478, c = 4.003 Å), and is 6.0 Å thick, with its lowest 50% of atoms held. It's a magnet in rev-vdW-DF2, with up to 1.7 μB on an atom, and the learned potentials that proposed its structures take no spin. In rev-vdW-DF2's tests of this slab with Cl, CO and an adatom, a finer k-mesh than the energies' moved an energy of adsorption by up to 0.02 eV (1.2%), a wider cell (where the site was the same) by 0.01 eV (0.7%), and more held layers by 0.02 eV (0.9%), where the percentages are of those energies' mean size. r²SCAN+rVV10 makes the clean slab a stronger magnet than rev-vdW-DF2 does (1.80 μB an atom against 1.67), and can stand apart on it: counted from CH₄ and H₂, it puts a C atom 0.67 eV higher, against at most 0.13 on the pure metals without spin.", "method": "Plane-wave PAW DFT in our DFT code. rev-vdW-DF2 made the structures and vibrations, from starts that learned potentials proposed, and r²SCAN+rVV10, optB88-vdW and RPBE are single points on those structures. optB88-vdW is close kin to rev-vdW-DF2, so their agreement shows little, and RPBE has no dispersion, so it binds large fragments too weakly. A star marks what is adsorbed. Each fragment is alone in its cell on a clean face, where a film that grows is crowded and rough. Energies are electronic, with no zero-point energy unless they say so. The slab is Co64, with its lowest 32 atoms held, in a cell of 0.85 nm² by 22.5 Å, with a dipole correction. Its k-mesh is 2×2 shifted for structures and 3×3 shifted for energies, which are extrapolated from a Gaussian smearing of 0.2 eV. Each energy had a search for lower electronic states. rev-vdW-DF2's also tested for a magnet, and the other methods have spin only where it found one. Wavenumbers are with the slab held still, so by the reduced mass the stretch of a bond to one of its atoms is too low, by up to about half where that atom is much the lighter. Reactants and products are each at their lowest found, and apart, from runs that aren't among those timed here. Atoms count as bonded within 1.22 times the sum of their covalent radii plus 0.1 Å, and hollows of different stacking aren't told apart.", "search": "The learned potential PET-MAD began 18 scans and 40 guesses with the bonds half made, and refined the lowest, which it also tried at 24 other places. Another learned potential climbed from 32 copies of the lowest tops. DFT tried 4 of the lowest paths, and a lower one may exist. Moves between sites and conformers are taken to be faster than the step. One calculator jumped between all these structures, which is the likely cause of any warning on its trajectory's energy.", "known_errors": ["Against 15 barriers of small molecules on Ru, Rh, Ir and NiAl, derived from measurements (three are those of functionals that match molecular beams, one of them RPBE), the mean absolute error was 0.41 eV (46% of the mean size) in rev-vdW-DF2, 0.50 (55%) in r²SCAN+rVV10, 0.35 (39%) in optB88-vdW and 0.16 (18%) in RPBE. On average rev-vdW-DF2 put the 7 from the gas 0.56 eV (77%) too low, the 5 splittings on the surface 0.29 eV (31%) too low and the 3 recombinations 0.28 eV (22%) too high. In rev-vdW-DF2, 29 differences between them of over 0.2 eV (0.87 on average) were 58% off, and 86% had the right sign. So rev-vdW-DF2 missed our pass mark (0.2 eV and 25%, with differences under 50% off and 85% right in sign). RPBE met it. Trends between faces are barely tested. No measured case had a halogen, a precursor or a large ligand, or was on Mo or a silicide.", "A random 162 steps were searched again on PET-MAD alone, about three times as hard and from another seed. In rev-vdW-DF2 its top was over 0.1 eV lower (about 14% of a typical barrier) in 24, and that much higher in 11. Only 10 of the lower ones were converged saddles that lead to the products, and those were at most 0.5 eV lower.", "As a test of the program alone, VASP made r²SCAN+rVV10 single points on the same structures for 1099 steps of smaller fragments without spin. Its barriers differed from our DFT code's by a mean 0.004 eV (0.6% of their mean size), and by at most 0.03."], "outcome": "The top is a saddle that was converged on DFT's forces, with a negative curvature along its mode. DFT relaxations from its two sides gave the structures before and after it. Those could stop at 0.05 eV/Å, so either may be a shelf and no true minimum.", "top_above_the_reactants_eV": {"rev-vdW-DF2": 1.18, "r²SCAN+rVV10": 1.17, "optB88-vdW": 1.2, "RPBE": 1.25, "range": "0.08 eV, 7% of their mean size (0.03 eV without RPBE)"}, "reaction_energy_eV": {"rev-vdW-DF2": 0.23, "r²SCAN+rVV10": 0.07, "optB88-vdW": 0.24, "RPBE": 0.28, "range": "0.21 eV, 102% of their mean size (0.17 eV without RPBE)", "signs": "agree"}, "rates": {"about": "By transition-state theory, at kT/h over the highest in free energy of the top and the two sides, with no tunnelling, diffusion or count of equivalent paths. Where two fragments meet, a constant is per site, and is to be multiplied by both coverages. The adsorbate's atoms vibrate harmonically on a rigid slab, with imaginary modes and those under 50 cm⁻¹ raised to that, which understates the entropy of what is loosely bound.", "°C": [200, 300, 400], "forward": {"rev-vdW-DF2_zero_point_change_to_the_top_eV": -0.07, "rev-vdW-DF2_prefactor_over_the_top_at_300_°C_per_s": "1.2e+13", "log10_rate_constant_per_s": {"rev-vdW-DF2": [1.1, 3.3, 4.8], "r²SCAN+rVV10": [1.2, 3.4, 4.9], "optB88-vdW": [0.9, 3.1, 4.6], "RPBE": [0.4, 2.7, 4.3], "range": [0.8, 0.7, 0.6], "range_without_RPBE": [0.3, 0.3, 0.3]}}, "backward": {"rev-vdW-DF2_zero_point_change_to_the_top_eV": -0.01, "rev-vdW-DF2_prefactor_over_the_top_at_300_°C_per_s": "8.3e+12", "log10_rate_constant_per_s": {"rev-vdW-DF2": [2.9, 4.6, 5.9], "r²SCAN+rVV10": [1.3, 3.3, 4.8], "optB88-vdW": [2.7, 4.5, 5.8], "RPBE": [2.6, 4.4, 5.7], "range": [1.6, 1.3, 1.1], "range_without_RPBE": [1.6, 1.3, 1.1]}}}, "in_rev-vdW-DF2": {"apart": {"CCHCC*": "C to 3 Co (×3); C to 1 Co", "CHC*": "C to 3 Co (×2)", "C2*": "C to 3 Co (×2)"}, "along_the_path": {"before": {"eV_against_the_top_on_the_structures_mesh": -0.79, "parting_C2–C3_Å": 1.45, "bonded": "C to 3 Co (×3)"}, "top": {"eV_against_the_top_on_the_structures_mesh": 0.0, "parting_C2–C3_Å": 1.99, "bonded": "C to 3 Co (×3); C to 2 Co"}, "after": {"eV_against_the_top_on_the_structures_mesh": -0.15, "parting_C2–C3_Å": 2.51, "bonded": "C to 3 Co (×3); C to 2 Co"}}, "at_the_top": {"bonds_to_the_slab_Å": {"C1–Co(s)": [1.86, 2.03, 2.05], "C2–Co(s)": [1.88, 1.95, 2.04], "C3–Co(s)": [2.05, 2.15], "C5–Co(s)": [1.79, 1.97, 2.02]}, "own_bonds_Å": {"C1–C2": 1.34, "C3–H4": 1.09, "C3–C5": 1.35}, "bader_charge_e": -1.54, "bader_charges_e": {"C1": -0.46, "C2": -0.5, "C3": -0.24, "H4": 0.14, "C5": -0.48}, "work_function_eV": {"clean": 5.21, "with_it": 5.01}, "d_band_centre_of_the_bonded_atoms_when_clean_eV": -1.39, "moment_of_the_cell_μB": {"clean": 106.89, "with_it": 103.84}, "largest_move_of_a_slab_atom_Å": 0.23, "wavenumbers_cm-1": "221i 245 279 321 338 352 396 441 476 514 715 951 1359 1403 3133", "structure_Å": "C1 0.00 0.00 1.33; C2 1.18 -0.64 1.31; C3 1.51 -2.56 1.75; H4 1.02 -2.51 2.72; C5 2.64 -3.13 1.28; Co(s) -0.09 -1.54 0.00; Co(s) -1.25 0.69 0.13; Co(s) 1.30 0.78 -0.02; Co(s) 2.51 -1.41 0.23; Co(s) 1.18 -3.66 0.06; Co(s) 3.81 -3.64 0.02"}}, "doubts": ["Some of these results are doubtful; see the notes after them."], "notes_on_the_results": {"doubts": ["CCHCC* changes the cell's moment by -3.0 μB in rev-vdW-DF2, but by -1.0 in r²SCAN+rVV10, so their magnetic states may differ.", "The top changes the cell's moment by -3.0 μB in rev-vdW-DF2, but by -0.9 in r²SCAN+rVV10, so their magnetic states may differ."]}, "run_times": ["a search for a fragment's poses with the learned potential PET-MAD (69 atoms): 361 s on 16 vCPUs (Intel Xeon).", "a search for a step's saddles with the learned potential PET-MAD (69 atoms): 1,240 s on 16 vCPUs (AMD EPYC).", "rev-vdW-DF2 search for a saddle and its ends in our DFT code, with the learned potential PET-MAD choosing the steps, 2 runs (69 atoms): 1,046 to 1,497 s each on 16 vCPUs (Intel Xeon).", "rev-vdW-DF2 relaxation of a slab in our DFT code (64 atoms): 82 s on 16 vCPUs (Intel Xeon).", "rev-vdW-DF2 single point on a slab in our DFT code, with a search for lower electronic states, 3 runs (64 to 69 atoms): 131 to 294 s each on 16 vCPUs (AMD EPYC, Intel Xeon).", "r²SCAN+rVV10 single point on a slab in our DFT code, with a search for lower electronic states, 2 runs (64 to 69 atoms): 241 to 672 s each on 16 vCPUs (AMD EPYC, Intel Xeon).", "optB88-vdW single point on a slab in our DFT code, with a search for lower electronic states, 2 runs (64 to 69 atoms): 277 to 294 s each on 16 vCPUs (Intel Xeon).", "RPBE single point on a slab in our DFT code, with a search for lower electronic states, 2 runs (64 to 69 atoms): 124 to 145 s each on 16 vCPUs (AMD EPYC).", "searches for saddles and their ends with a learned potential, and not DFT (69 atoms): 19 s on one shared H100.", "rev-vdW-DF2 force constants of an adsorbate by finite differences in our DFT code (69 atoms): 1,505 s on 16 vCPUs (Intel Xeon)."]}